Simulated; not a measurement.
{"formula": "CaGaO(BO3)", "space_group": "Ccc2", "property": "electronic permittivity and Born charges", "method": {"name": "HSE06 perturbation theory, with the ions held, on the structure from r²SCAN", "program": "dft", "known_error": "In our tests of HSE06 on 19 crystals without moments, the electronic permittivity was typically 2% from the measured one, and at worst 35% too low."}, "notes": ["The indices and the reflectance, at normal incidence, hold well below the gap and above the vibrations, and the polarisability is by Clausius and Mossotti's relation. A single permittivity is a mean over directions, and the single index and the reflectance follow from the mean electronic permittivity. The principal indices are listed lowest first, and the birefringence is their spread.", "Tensors have x along a and y in the plane of a and b, and a Born tensor is that of the atom at its site's listed position, with a row for each direction of the field. An element's sites are numbered in the structure's order.", "The structure's stability wasn't tested in HSE06.", "The remaining notes are on the crystal's structure and ground state.", "The gap in r²SCAN is typically 20 to 30% too narrow, by our tests."], "values": {"electronic_permittivity": 2.61, "refractive_index": 1.61, "principal_refractive_indices": [1.585, 1.611, 1.645], "birefringence": 0.06, "reflectance_below_the_gap": 0.055, "electronic_polarisability_Å3_per_formula_unit": 7.82, "electronic_permittivity_tensor": [[2.6, 0, 0], [0, 2.51, 0], [0, 0, 2.71]], "born_charges_e": [{"site": "Ca", "mean": 2.4, "tensor": [[2.28, 0.01, -0.08], [0.03, 2.63, -0.01], [-0.08, 0.02, 2.31]]}, {"site": "Ga", "mean": 2.62, "tensor": [[2.69, -0.01, 0.19], [0.01, 2.2, 0.02], [0.22, -0.01, 2.96]]}, {"site": "B", "mean": 2.05, "tensor": [[2.05, 0.99, -0.02], [1.04, 1.42, 0.24], [-0.1, 0.23, 2.68]]}, {"site": "O1", "mean": -1.77, "tensor": [[-1.34, 0.23, -0.02], [0.24, -1.78, -0.03], [-0.09, -0.03, -2.2]]}, {"site": "O2", "mean": -1.87, "tensor": [[-2.12, -0.59, 0.04], [-0.56, -1.99, 0], [0.03, 0.02, -1.5]]}, {"site": "O3", "mean": -1.71, "tensor": [[-1.91, -0.67, 0.43], [-0.65, -1.22, 0.23], [0.42, 0.23, -2.01]]}, {"site": "O4", "mean": -1.71, "tensor": [[-1.65, -0.58, -0.31], [-0.47, -1.26, -0.35], [-0.22, -0.33, -2.23]]}]}, "structure": {"cell": {"a": 8.302, "b": 15.485, "c": 5.846}, "sites": [["Ca", "8d", 0.1421, 0.0909, 0], ["Ga", "8d", 0.0178, 0.2941, 0.2731], ["B", "8d", 0.24, 0.3917, 0.5401], ["O", "8d", 0.0368, 0.2288, 0.0182], ["O", "8d", 0.129, 0.0569, 0.5735], ["O", "8d", 0.1528, 0.3701, 0.7333], ["O", "8d", 0.1971, 0.3641, 0.3229]], "relaxed_in": "r²SCAN", "starting_structure": "a measured one from the Crystallography Open Database"}, "ground_state": {"method": "r²SCAN", "program": "dft", "energy_above_hull_meV_per_atom": 10, "magnetic_order": "none"}, "run_times": {"this_property": ["HSE06 single point (28 atoms, 9 k-points): 23 s on 16 vCPUs (AMD EPYC).", "HSE06 DFPT permittivity and Born charges with their ground state (28 atoms, 9 k-points): 7.3 min on 16 vCPUs (AMD EPYC).", "Together these used 2.0 vCPU-hours."]}}